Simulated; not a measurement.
{"what": "The passage of one Sr atom through graphene with a four-atom hole (one C and its three neighbours) whose 6 rim atoms each carry one H.", "series": ["Metals through graphene with a four-atom hole (one C and its three neighbours) whose 6 rim atoms each carry one H (the metal changes)", "Sr through openings in graphene (the opening changes)"], "method": "Plane-wave PAW DFT in our DFT code, with a smooth cutoff about 510 eV, Gaussian smearing of 0.05 eV, a dipole correction and a search for lower electronic states at each minimum and top. Structures, and every value that names no other method, are from r²SCAN+rVV10 on a shifted 2×2 k-mesh, at its own lattice constant. The values of HSE06+rVV10, rev-vdW-DF2, RPBE are single points at those structures, and not their own minima or saddles. HSE06's rVV10 has our DFT code's own fitted damping. RPBE has no dispersion. Each value under energies includes the change that r²SCAN+rVV10 gave on a shifted 4×4 k-mesh. The periodic cell is neutral, with one guest, and the sheet free-standing, with no substrate, metal film or field. Energies are static, with no zero-point or thermal terms, and with collinear spin and no spin–orbit coupling.", "search": "The learned potential PET-MAD-S 1.6 proposed the structures: it dropped the atom on up to ten spots of each face (or of one, where they're alike) and put it at 16 random places in the sheet, all within 3.0 Å of the defect's middle, and relaxed 7 ways through, of which 1 had its minima relaxed in DFT. The minima and tops given here were then relaxed in r²SCAN+rVV10, with every atom free and the cell fixed, the tops by a climbing elastic band. The atom was also dropped into the widest channel in r²SCAN+rVV10 itself. The path is the lowest over all those hops, which may be joined through copies by symmetry. Hops that looked far lower than the highest weren't climbed. No path was tried on which the atom stays behind in place of one of the sheet's, so a lower route may exist.", "lab_check": "The barriers are unchecked, as we found no measured one for a metal's passage through a known opening. Against related measurements, mostly on supported sheets or bulk crystals, r²SCAN+rVV10 missed two of our marks. Taking a top under the free atom's energy plus 0.3 eV as passable, it gave 4 of 5 reported outcomes (3 of them inferred with DFT's help), but not the only one that was blocked, Au at bilayer silica. For K on graphene it gave a binding 46% (0.46 eV) stronger, and a height just over 7% lower, than those on graphite, against marks of 25% and 7%. It met our marks on 6 bond lengths in graphene's holes (1.2% off on average; 4 are EXAFS fits of N-doped carbon powders) and on adatoms' sites and magnetism (5 of 6 right, but not Co's site).", "known_errors": "The search can miss a lower path or minimum. A second one, with other random starts and twice the effort, moved 5 of 58 random cases' barriers by over 0.1 eV: one down by 0.4 eV (53%), and four up by 8 to 14%. Another learned potential led DFT to a barrier over 0.1 eV lower in 2 of 27 (by 4 to 5%), and to such a deeper minimum in 1 of 28 (by 7% of its binding). Cells about twice as large moved 10 barriers by 0.05 eV on average (1.5% of their mean, but 45% of the smallest), and their binding energies by up to 7%, though the cases that depend most on the k-mesh weren't among them. In 4 cases VASP, on the same structures, differed by up to 0.02 eV in the barrier (at most 8%) and up to 0.13 eV in the binding energy (29% of that one).", "definitions": "A minimum counts if the guest has pulled none of the sheet's atoms from its place and lies within 3.8 Å of the defect's axis, or else only where no other was found. A landing is the lowest such one that an atom dropped from that side relaxed into, which can lie within the sheet, or at which the proposed paths stopped at over 0.5 Å from the middle on that side, if the way from there has the same top. A barrier is the path's top over that landing, so it leaves out the energy to get away again afterwards. The binding energy is the free atom's and the empty sheet's, less that of the deepest minimum that counts, which needn't lie on the path. A height is over the sheet's middle plane, as that lies about the atom. The solid metal is fcc Sr.", "empty_sheet": {"cell": "C68H6", "unstrained_lattice_constant_A": 2.455, "faces_are_alike": true, "widest_straight_channel_radius_to_the_nuclei_A": 1.66, "buckling_A": 1.85, "cell_moment_muB": {"r²SCAN+rVV10": 2.0, "HSE06+rVV10": 2.0, "rev-vdW-DF2": 2.0, "RPBE": 2.0}, "work_function_of_the_upper_face_eV": 4.23, "about": "This is the lowest form that was found from starts near the plain cut. One whose atoms have hopped to other sites could be lower.", "largest_move_as_the_opening_relaxed_A": 1.59}, "free_atom_moment_muB": {"r²SCAN+rVV10": 0.0, "HSE06+rVV10": 0.0, "rev-vdW-DF2": 0.0, "RPBE": 0.0}, "outcome": "In r²SCAN+rVV10 the opening holds the atom 1.3 eV more tightly than the perfect sheet does, so getting away costs more than passing.", "energies": {"barrier_from_above_eV": {"r²SCAN+rVV10": 0.91, "HSE06+rVV10": 0.89, "rev-vdW-DF2": 0.9, "RPBE": 0.98}, "binding_energy_eV": {"r²SCAN+rVV10": 2.55, "HSE06+rVV10": 2.31, "rev-vdW-DF2": 2.22, "RPBE": 1.65}, "top_over_the_free_atom_eV": {"r²SCAN+rVV10": -1.64, "HSE06+rVV10": -1.42, "rev-vdW-DF2": -1.32, "RPBE": -0.67}, "deepest_minimum_over_the_solid_metal_eV": {"r²SCAN+rVV10": -0.58}, "top_over_the_solid_metal_eV": {"r²SCAN+rVV10": 0.33}, "deepest_minimum_over_an_adatom_on_the_perfect_sheet_eV": {"r²SCAN+rVV10": -1.3, "HSE06+rVV10": -1.3, "rev-vdW-DF2": -1.29, "RPBE": -1.29}, "top_over_an_adatom_on_the_perfect_sheet_eV": {"r²SCAN+rVV10": -0.39, "HSE06+rVV10": -0.41, "rev-vdW-DF2": -0.38, "RPBE": -0.31}}, "agreement": {"barrier_from_above": "The 4 functionals span 0.09 eV (10% of r²SCAN+rVV10's value), and agree on the sign.", "binding_energy": "The 4 functionals span 0.90 eV (35% of r²SCAN+rVV10's value), and agree on the sign.", "top_over_the_free_atom": "The 4 functionals span 0.97 eV (59% of r²SCAN+rVV10's value), and agree on the sign."}, "rates": {"about": "log₁₀ of the passages a second of an atom at the upper landing, by Arrhenius's law with an assumed, and not calculated, attempt frequency of 10¹³ per second. It leaves out getting away on the far side, and the atom's leaving by easier ways.", "at_100_C": {"r²SCAN+rVV10": 0.7, "HSE06+rVV10": 1.0, "rev-vdW-DF2": 0.8, "RPBE": -0.2, "spread_in_decades": 1.2}, "at_400_C": {"r²SCAN+rVV10": 6.2, "HSE06+rVV10": 6.3, "rev-vdW-DF2": 6.3, "RPBE": 5.7, "spread_in_decades": 0.7}}, "landing_from_above": {"height_A": 1.27, "nearest_neighbours_A": {"H": [2.48, 2.48], "C": [2.6, 2.6, 2.9, 2.91]}, "guest_hirshfeld_moment_muB": 0.0, "guest_bader_charge_e": 1.56, "largest_move_of_a_sheet_atom_A": 1.91, "cell_moment_muB": {"r²SCAN+rVV10": 0.0, "HSE06+rVV10": 0.0, "rev-vdW-DF2": 0.0, "RPBE": 0.0}, "work_function_of_the_upper_face_eV": 3.4}, "top_of_the_path": {"height_A": -0.01, "nearest_neighbours_A": {"H": [2.15, 2.15, 2.38, 2.38], "C": [2.54, 2.54, 2.8, 2.8, 2.86, 2.86, 2.9, 2.9]}, "guest_hirshfeld_moment_muB": 0.0, "guest_bader_charge_e": 1.53, "largest_move_of_a_sheet_atom_A": 0.73, "cell_moment_muB": {"r²SCAN+rVV10": 0.0, "HSE06+rVV10": 0.0, "rev-vdW-DF2": 0.0, "RPBE": 0.0}, "work_function_of_the_upper_face_eV": 3.73, "energy_of_bending_the_sheet_alone_eV": 1.21}, "path": {"about": "From above to below, in r²SCAN+rVV10, without the finer mesh. Energies count from the landing from above, and the images' include the smearing's entropy.", "steps": [{"minimum_eV": 0.0, "height_A": 1.27, "nearest_neighbours_A": {"H": [2.48, 2.48], "C": [2.6, 2.6, 2.9, 2.91]}}, {"hop": "climbed", "top_eV": 0.93, "images_height_A": [1.27, 0.87, -0.01, -0.5, -0.99, -1.27], "images_eV": [0.0, 0.38, 0.93, 0.7, 0.15, 0.02], "images_cell_moment_muB": [0, 0, 0, 0, 0, 0]}, {"minimum_eV": 0.0, "height_A": -1.27, "nearest_neighbours_A": {"H": [2.48, 2.48], "C": [2.6, 2.6, 2.9, 2.91]}}], "crosses_this_far_from_the_axis_A": 0.3}, "structures": {"about": "Cartesian positions in Å, from r²SCAN+rVV10, of the guest and of 24 of the sheet's atoms about its way.", "cell": [[14.728, 0.0, 0.0], [-7.364, 12.755, 0.0], [0.0, 0.0, 14.0]], "empty": ["C -1.37 2.21 0.92", "C -1.26 3.55 0.54", "C 1.23 -2.29 -0.92", "C 2.45 -2.87 -0.54", "C 2.52 0.05 -0.02", "C 3.68 -0.70 -0.20", "C 1.30 2.16 0.02", "C 2.51 1.45 0.00", "C 1.24 3.54 0.20", "C -3.67 -0.69 0.25", "C -3.65 -2.11 0.00", "C -2.43 -2.83 -0.25", "C -2.55 0.05 0.67", "C -3.72 2.15 0.33", "C -2.54 1.46 0.68", "C 0.00 -4.30 -0.33", "C -1.23 -2.23 -0.67", "C -0.01 -2.93 -0.68", "H -1.23 -1.19 -0.97", "H -1.65 -0.47 0.97", "H -0.54 1.70 1.38", "H 0.41 1.59 -0.18", "H 1.58 -0.44 0.17", "H 1.20 -1.31 -1.38"], "landing_from_above": ["Sr 0.73 -0.42 0.75", "C -1.34 2.20 0.83", "C -1.25 3.54 0.46", "C 1.18 -2.33 -0.96", "C 2.46 -2.89 -0.66", "C 2.61 0.14 -0.96", "C 3.73 -0.69 -0.66", "C 1.31 2.18 -0.40", "C 2.53 1.50 -0.52", "C 1.23 3.54 0.02", "C -3.69 -0.69 0.46", "C -3.67 -2.12 0.24", "C -2.45 -2.83 0.02", "C -2.58 0.06 0.83", "C -3.72 2.15 0.43", "C -2.52 1.46 0.74", "C 0.00 -4.30 -0.12", "C -1.23 -2.23 -0.41", "C -0.03 -2.94 -0.52", "H -1.30 -1.23 -0.83", "H -1.71 -0.50 1.17", "H -0.42 1.73 1.17", "H 0.41 1.74 -0.83", "H 1.88 -0.14 -1.69", "H 1.07 -1.56 -1.69"], "top_of_the_path": ["Sr -0.28 -0.16 -0.02", "C -1.38 2.20 1.01", "C -1.25 3.56 0.61", "C 1.21 -2.30 -1.02", "C 2.46 -2.86 -0.62", "C 2.57 0.05 -0.11", "C 3.72 -0.69 -0.34", "C 1.33 2.20 0.06", "C 2.51 1.45 -0.02", "C 1.27 3.57 0.32", "C -3.70 -0.71 0.29", "C -3.67 -2.12 0.00", "C -2.46 -2.86 -0.28", "C -2.65 0.02 0.89", "C -3.71 2.14 0.33", "C -2.56 1.45 0.80", "C 0.00 -4.28 -0.32", "C -1.31 -2.31 -0.89", "C -0.03 -2.94 -0.80", "H -1.48 -1.48 -1.59", "H -2.01 -0.54 1.58", "H -0.55 1.78 1.58", "H 0.38 1.87 -0.32", "H 1.80 -0.60 0.25", "H 1.26 -1.38 -1.60"]}, "run_times": ["relaxation with r²SCAN+rVV10 in our DFT code (2 atoms): 4 s on 8 vCPUs (AMD EPYC).", "starting structures, relaxed by the learned potential PET-MAD-S 1.6 (74 atoms): 132 s on 4 vCPUs (AMD EPYC).", "r²SCAN+rVV10 relaxations in our DFT code, with searches for lower electronic states, 17 runs (74 to 75 atoms): 223 to 850 s each on 16 vCPUs (AMD EPYC, Intel Xeon).", "a search for resting places and paths, by the learned potential PET-MAD-S 1.6 (75 atoms): 664 s on 8 vCPUs (AMD EPYC).", "r²SCAN+rVV10 climbing elastic band in our DFT code, with a search for lower electronic states at its top (75 atoms): 339 s on 16 vCPUs (AMD EPYC).", "single points in our DFT code, with searches for lower electronic states, by r²SCAN+rVV10, rev-vdW-DF2, RPBE, 4 runs (1 to 75 atoms): 69 to 436 s each on 16 vCPUs (AMD EPYC).", "HSE06+rVV10 single point in our DFT code, started from r²SCAN+rVV10's, with searches for lower electronic states, 2 runs (75 atoms): 27 to 37 s each on one H100.", "single points in our DFT code, with searches for lower electronic states, by r²SCAN+rVV10 (74 atoms): 153 s on 16 vCPUs (AMD EPYC).", "HSE06+rVV10 single point in our DFT code, started from r²SCAN+rVV10's, with searches for lower electronic states, 2 runs (1 to 74 atoms): 14 to 47 s each on one H200.", "r²SCAN+rVV10 relaxation of the solid metal in our DFT code (1 atoms): 63 s on 8 vCPUs (AMD EPYC)."]}